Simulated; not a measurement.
{"formula": "TaCoP", "space_group": "Pnma", "property": "Bader charges", "method": {"name": "r²SCAN, with Bader's analysis of the density", "program": "our DFT code", "known_error": "In our tests on over 100 crystals, our DFT code's and VASP's mean charges of an element differed by 0.01 e in the median, and by about 0.3 e at most, in perchlorates, where our DFT code's match a calculation with all the electrons."}, "notes": ["A Bader charge is not an oxidation state: in a salt it's usually smaller, and in an alloy it also counts how the atoms share the space.", "Our own script averages the atoms' charges, and gives any maximum of the density on a bond between two like atoms of a non-metal or metalloid to those atoms.", "Electrons between the atoms, as in an electride, count as an atom's unless the density has a maximum there.", "The values leave out spin–orbit coupling.", "The remaining notes are on the crystal's structure and ground state.", "r²SCAN can give a metal moments that are too large, or that the real one lacks, and can choose the wrong order."], "structure": {"cell": {"a": 6.073, "b": 3.566, "c": 6.94}, "sites": [["Ta", "4c", 0.0223, 0.25, 0.1716], ["Co", "4c", 0.1439, 0.25, 0.5656], ["P", "4c", 0.2795, 0.25, 0.8796]], "relaxed_in": "r²SCAN", "starting_structure": "a calculated one from the Materials Project"}, "values": {"mean_charges_e": {"Ta": 1.33, "Co": -0.12, "P": -1.21}, "mean_basin_volumes_Å3": {"Ta": 12.8, "Co": 10.4, "P": 14.4}}, "ground_state": {"method": "r²SCAN", "program": "our DFT code", "energy_above_hull_meV_per_atom": 0, "magnetic_order": "ferromagnetic"}, "run_times": {"this_property": ["Our DFT code, r²SCAN single point with Bader charges (12 atoms, 588 k-points, spin-polarised): 48 s on 16 vCPUs (Intel Xeon)."]}}